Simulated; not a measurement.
{"formula": "C15H19NO", "space_group": "P-1", "property": "band gap under pressure", "method": {"name": "r²SCAN+rVV10, from cells of slightly less and more volume with the shape and atoms relaxed, at 0 K", "program": "dft", "known_error": "In our tests of r²SCAN on nine mostly stiff crystals without moments, the gap's dE/d ln V was on average 1.0 eV from the measured one and its dE/dP 7 meV per GPa, though a soft crystal's error per GPa can be many times that."}, "notes": ["Its molecules, chains or layers are only weakly bound to one another, so the modulus, and any slope per GPa, is rough.", "The remaining notes are on the crystal's structure and ground state.", "In a crystal of molecules, the gap in r²SCAN+rVV10 was typically 35 to 45% narrower than by G₀W₀ in our tests."], "structure": {"cell": {"a": 6.769, "b": 7.284, "c": 14.163, "alpha": 98.99, "beta": 92.55, "gamma": 117.08}, "sites": [["C", "2i", -0.0148, 0.2453, 0.0231], ["C", "2i", 0.0163, 0.2531, 0.2676], ["C", "2i", 0.0841, 0.4105, 0.2015], ["C", "2i", 0.1011, 0.5259, 0.8111], ["C", "2i", 0.0938, 0.3128, 0.3619], ["C", "2i", 0.1106, 0.2989, 0.1076], ["C", "2i", 0.1624, 0.3164, 0.5195], ["C", "2i", 0.2414, 0.529, 0.4093], ["C", "2i", 0.2823, 0.535, 0.5045], ["C", "2i", 0.3148, 0.696, 0.3513], ["C", "2i", 0.316, 0.6049, 0.246], ["C", "2i", 0.3509, 0.9321, 0.1966], ["C", "2i", 0.3979, 0.7716, 0.1849], ["C", "2i", 0.4196, 0.7165, 0.5835], ["C", "2i", 0.4605, 0.2508, 0.8901], ["H", "2i", 0.0347, 0.9709, 0.5806], ["H", "2i", 0.0135, 0.1581, 0.9606], ["H", "2i", 0.0669, 0.4249, 0.864], ["H", "2i", 0.1046, 0.9087, 0.7635], ["H", "2i", 0.1165, 0.4435, 0.7428], ["H", "2i", 0.1485, 0.714, 0.9873], ["H", "2i", 0.2017, 0.7662, 0.3554], ["H", "2i", 0.262, 0.6658, 0.836], ["H", "2i", 0.2434, 0.2542, 0.1131], ["H", "2i", 0.2502, 0.954, 0.2503], ["H", "2i", 0.318, 0.7771, 0.6215], ["H", "2i", 0.3196, 0.2652, 0.8574], ["H", "2i", 0.3941, 0.1164, 0.9259], ["H", "2i", 0.4117, 0.0476, 0.1509], ["H", "2i", 0.4359, 0.542, 0.2475], ["H", "2i", 0.444, 0.6058, 0.0552], ["H", "2i", 0.4824, 0.822, 0.3809], ["H", "2i", 0.5, 0.6705, 0.637], ["H", "2i", 0.4517, 0.1546, 0.444], ["O", "2i", 0.1651, 0.2525, 0.5955], ["N", "2i", 0.047, 0.191, 0.4323]], "relaxed_in": "r²SCAN+rVV10", "starting_structure": "a measured one from the Crystallography Open Database"}, "values": {"gap_slope_with_pressure_meV_per_GPa": -185, "gap_slope_with_log_volume_eV": 2.02, "least_direct_gap_slope_with_log_volume_eV": 1.29, "hydrostatic_bulk_modulus_GPa": 10.9}, "ground_state": {"method": "r²SCAN+rVV10", "program": "dft", "energy_above_hull_meV_per_atom": 155, "band_gap_eV": 2.61, "magnetic_order": "none"}, "notes_on_the_results": {"notes": ["With 2% less and more volume (steps of 0.02 in ln V), and the shape and atoms relaxed, the pressure changes by +0.24 and −0.20 GPa, which is a bulk modulus of 10.9 GPa. Each 1% of volume changes a by 0.49%, b by 0.31% and c by 0.25%, and the angles too.", "The r²SCAN+rVV10 gap changes by −42 meV when squeezed and by +39 meV when stretched, so dE/d ln V is 2.02 eV and dE/dP is −184.8 meV per GPa.", "The least direct gap changes by −27 meV when squeezed and by +24 meV when stretched, so its dE/d ln V is 1.29 eV and its dE/dP is −118.3 meV per GPa.", "The remaining notes are on the crystal's structure and ground state.", "Its volume ends 7% smaller than in the measured structure from which it began. The calculation leaves out thermal and zero-point expansion."]}, "run_times": {"this_property": ["r²SCAN+rVV10 relaxation in a fixed cell, 11 runs (72 atoms, 80 k-points): from 35 s (1 step) to 4.0 min (10 steps) on 16 vCPUs (Intel Xeon), summing to 23 min.", "r²SCAN+rVV10 single point with band energies, 3 runs (72 atoms, bands at 38 k-points): from 17 s to 38 s (both of those: 18 k-points) on 16 vCPUs (Intel Xeon), summing to 73 s.", "Together these used 6.5 vCPU-hours."]}}